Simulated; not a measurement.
{"material": "amorphous SiO₂/largely crystalline HfO₂ with an oxide layer of 75% Sc and 25% Bi", "family": "dipole layers between amorphous silica and largely crystalline hafnia", "design": {"dopant": "Bi", "codopant": "Sc", "share": 75}, "added_cations_1e14_per_cm2": {"Bi": 1.81, "Sc": 5.44}, "method": "Learned potentials made this structure. NEP89 quenched the two films, and PET-MAD relaxed them, and then, with every mass set to 25 u, melted the middle of the stack at 5000 K, held it at 3200 K for 4.5 ps, cooled it to 1400 K in 9 ps and then to 100 K, and relaxed it. r²SCAN at 500 eV (PAW, Γ point, dipole correction) then relaxed it for up to 12 steps, towards 0.12 eV/Å. Atoms tagged 0 stayed where the potentials put them, and those tagged 2 moved as one body. The undoped stacks' and crystalline oxides' values were calculated beforehand in the DFT code, with the same PAW files. A threshold shift is the vacuum step of a blank, which is the same stack with a layer of HfO₂, less this stack's.", "check_against_measurements": "This method missed its check: for six elements, differences between mean shifts were 0.32 V off, where 0.25 was allowed and predicting no change gives 0.44. That supports a large change's direction, and not its size. The other quantities are unchecked. No measured shift was compared for Bi. Measured with Sc alone, in other stacks: −0.05 V for a whole film of its oxide, with fixed charge taken out (Adachi et al., ECS Transactions 11(4), 157, 2007).", "limits": "There is no silicon channel, gate metal or fixed charge, and the layer was put at the interface by hand. The potentials have no explicit long-range electrostatics. PET-MAD's energies favour large dipoles more than r²SCAN's do, so it probably exaggerates differences between layers. The slab's free faces can set its gap. The melt's height is fixed by an assumed volume for each oxide, which the added thickness mostly repeats.", "note": "This is one small glass. Its step scatters from glass to glass by 0.6 to 1.2 V, depending on the layer, so only the mean of many is a prediction. A state's shares are as the DFT code divides it among the atoms, and another division would give other shares.", "zero_of_the_shifts": "The blank only adds HfO₂ to HfO₂, which should shift nothing, yet its vacuum step lies 0.26 ± 0.05 V from that of the stack with no layer, for an unknown cause. So the zero of these shifts is unsure by about that much, and those from the blank were mostly more negative than the measured ones.", "threshold_shift_of_all_cells_V": {"mean": -0.292, "standard_error": 0.066, "cells": 126, "mean_from_the_stack_with_no_layer": -0.022}, "r2SCAN": {"vacuum_step_hafnia_less_silica_eV": -0.992, "slab_gap_eV": 3.587, "highest_filled_state_shares": {"O": 0.95, "Si": 0.0, "Hf": 0.05, "Bi": 0.0, "Sc": 0.0}, "lowest_empty_state_shares": {"O": 0.4, "Si": 0.01, "Hf": 0.03, "Bi": 0.47, "Sc": 0.09}, "threshold_shift_V": -0.597, "largest_force_left_eV_per_angstrom": 0.095, "dopants": {"Bi": {"effective_coordination_number": 3.17, "oxygen_bond_angstrom": 2.182, "share_of_its_oxygens_on_Si": 0.5, "share_of_its_oxygens_on_Hf": 0.33}, "Sc": {"effective_coordination_number": 5.21, "oxygen_bond_angstrom": 2.087, "share_of_its_oxygens_on_Si": 0.56, "share_of_its_oxygens_on_Hf": 0.59}}, "Si_O_Si_bridges": 37, "oxygens_on_one_Si": 22, "O_O_bonds": 0}, "structure_from_the_learned_potentials": {"cell_angstrom": [10.5, 10.5, 29.0], "elements": "O Si O O Si O O O O O O O Si Si O O Si Si O O Si O O O O O O Si Si O Si Si O Si Si Si O Si O O O Si Si O O O O O Si Si O O Si Si O O O O O O Si O O O O Si O O O O Si O O O O Hf O O Hf O O O O O O O Hf O O O O O O Hf O O O O Hf O O O Hf Hf O O Hf Hf O O O O O O O O Hf O Hf O Hf Hf O Hf O Hf O Hf O Hf Hf O Hf O O Hf O Hf Hf O O Hf O Hf O O O Bi O Sc Sc O Sc O O O Sc O Sc Bi Sc O O O", "tags": "11101010001001110000010010011111101100010101111100010010000101001011001012222211221111222121212211221211112221111112122212222121211121212221121111111111111111111111", "positions_angstrom": [[2.671, 5.229, 10.567], [0.654, 8.092, 11.036], [1.109, 3.791, 12.31], [10.174, 3.996, 5.406], [5.266, 2.248, 11.42], [6.128, 1.006, 5.884], [5.532, 1.183, 10.264], [4.032, 7.667, 8.507], [0.287, 7.834, 7.722], [8.171, 8.088, 8.071], [4.172, 3.206, 10.73], [9.475, 1.37, 5.797], [5.433, 10.312, 6.778], [3.82, 4.497, 9.731], [9.881, 8.427, 10.063], [7.824, 0.264, 12.218], [9.619, 8.668, 8.472], [2.504, 10.096, 7.04], [2.319, 4.42, 5.784], [2.261, 8.677, 6.238], [0.765, 8.012, 6.177], [7.01, 7.015, 10.193], [1.303, 0.606, 6.667], [10.314, 9.224, 5.566], [5.91, 9.049, 13.51], [5.412, 8.695, 6.46], [7.575, 3.194, 5.708], [8.28, 1.24, 15.775], [4.758, 7.924, 13.235], [1.274, 5.916, 14.367], [5.933, 6.165, 11.068], [8.163, 1.53, 11.335], [10.205, 4.161, 10.028], [4.936, 7.294, 7.203], [3.224, 1.299, 16.528], [10.164, 3.753, 11.59], [6.409, 2.52, 8.01], [6.594, 1.3, 9.071], [6.242, 6.45, 7.65], [9.196, 4.695, 12.532], [8.523, 5.543, 8.63], [4.864, 5.254, 14.746], [10.264, 0.127, 6.451], [8.064, 1.318, 9.736], [9.542, 2.256, 11.718], [4.895, 1.544, 12.809], [6.295, 2.593, 19.102], [5.193, 5.334, 9.889], [9.132, 2.937, 6.114], [0.816, 5.0, 6.038], [6.099, 10.469, 8.261], [8.304, 7.157, 14.739], [6.217, 2.586, 6.385], [9.75, 4.507, 8.504], [1.933, 7.755, 10.106], [9.269, 3.171, 7.718], [0.504, 5.069, 7.636], [4.152, 6.164, 6.327], [0.719, 6.55, 5.474], [3.796, 9.399, 10.832], [3.755, 4.588, 6.557], [1.178, 9.306, 17.194], [2.544, 9.824, 8.632], [3.454, 4.271, 8.121], [6.548, 5.273, 12.231], [7.463, 6.754, 8.643], [6.918, 2.684, 11.72], [6.407, 4.68, 14.915], [3.888, 0.28, 6.637], [4.923, 3.544, 6.058], [3.167, 8.634, 9.538], [9.679, 10.195, 7.914], [3.24, 7.942, 17.798], [2.732, 2.479, 21.574], [0.006, 2.471, 21.769], [4.136, 7.72, 22.064], [2.764, 0.722, 23.525], [8.016, 0.722, 23.525], [8.389, 2.504, 19.164], [4.506, 5.721, 18.698], [0.0, 5.967, 21.773], [8.01, 4.221, 23.54], [1.32, 0.534, 19.435], [3.5, 0.056, 17.635], [10.332, 2.475, 18.499], [4.695, 2.053, 16.7], [9.383, 4.218, 22.064], [2.76, 4.219, 23.535], [0.326, 0.716, 23.584], [1.324, 7.888, 19.643], [2.724, 5.965, 21.577], [1.705, 4.535, 19.478], [7.974, 5.965, 21.579], [8.042, 5.97, 19.397], [7.983, 2.481, 21.579], [0.007, 9.465, 21.765], [6.737, 7.522, 19.556], [3.997, 7.896, 20.005], [1.474, 2.47, 23.157], [8.013, 7.718, 23.53], [9.243, 7.695, 19.905], [5.572, 7.725, 23.594], [5.236, 7.828, 18.18], [6.755, 8.402, 15.339], [3.294, 8.54, 13.614], [8.762, 0.678, 19.913], [4.136, 4.222, 22.064], [6.725, 2.473, 23.161], [5.253, 9.47, 21.772], [9.192, 9.415, 17.917], [5.168, 6.886, 14.465], [5.017, 8.877, 16.267], [8.986, 4.273, 19.971], [3.794, 2.938, 18.917], [1.95, 2.085, 17.141], [0.322, 7.719, 23.589], [2.197, 5.401, 12.48], [5.576, 0.722, 23.587], [9.388, 7.716, 22.061], [5.569, 4.221, 23.593], [7.939, 9.32, 19.484], [4.142, 0.723, 22.06], [2.761, 7.718, 23.532], [6.72, 5.97, 23.164], [5.257, 2.474, 21.771], [5.109, 4.031, 17.828], [5.25, 5.973, 21.778], [2.617, 9.519, 19.367], [2.731, 9.469, 21.576], [2.587, 6.3, 19.253], [0.015, 7.846, 18.116], [6.189, 9.795, 18.555], [1.473, 9.466, 23.156], [9.151, 6.352, 17.734], [7.983, 9.469, 21.577], [1.821, 2.575, 19.319], [0.319, 4.217, 23.59], [9.393, 0.718, 22.059], [6.723, 9.47, 23.158], [4.058, 0.465, 20.014], [7.07, 4.738, 17.986], [1.469, 5.965, 23.16], [4.198, 4.872, 16.164], [5.202, 1.06, 18.545], [9.52, 4.832, 15.315], [4.831, 7.145, 11.827], [0.521, 6.779, 12.034], [2.708, 10.313, 12.411], [9.858, 1.018, 15.764], [7.47, 3.956, 13.346], [6.53, 0.582, 13.61], [7.865, 1.736, 17.263], [7.923, 5.619, 16.277], [0.899, 9.389, 11.968], [3.84, 4.888, 13.534], [1.297, 6.309, 17.441], [9.833, 6.221, 13.776], [6.652, 7.106, 16.874], [0.092, 0.599, 17.562], [1.049, 4.674, 16.128], [3.02, 9.05, 16.081], [2.967, 0.44, 15.198], [7.438, 10.309, 15.392], [7.643, 2.129, 14.51]]}, "structure_after_r2SCAN": {"cell_angstrom": [10.5, 10.5, 29.0], "elements": "O Si O O Si O O O O O O O Si Si O O Si Si O O Si O O O O O O Si Si O Si Si O Si Si Si O Si O O O Si Si O O O O O Si Si O O Si Si O O O O O O Si O O O O Si O O O O Si O O O O Hf O O Hf O O O O O O O Hf O O O O O O Hf O O O O Hf O O O Hf Hf O O Hf Hf O O O O O O O O Hf O Hf O Hf Hf O Hf O Hf O Hf O Hf Hf O Hf O O Hf O Hf Hf O O Hf O Hf O O O Bi O Sc Sc O Sc O O O Sc O Sc Bi Sc O O O", "tags": "11101010001001110000010010011111101100010101111100010010000101001011001012222211221111222121212211221211112221111112122212222121211121212221121111111111111111111111", "positions_angstrom": [[2.604, 5.26, 10.502], [0.643, 8.16, 11.016], [1.057, 3.792, 12.277], [10.174, 3.996, 5.406], [5.205, 2.295, 11.37], [6.128, 1.006, 5.884], [5.502, 1.219, 10.233], [4.032, 7.667, 8.507], [0.287, 7.834, 7.722], [8.171, 8.088, 8.071], [4.089, 3.217, 10.689], [9.475, 1.37, 5.797], [5.433, 10.312, 6.778], [3.776, 4.519, 9.715], [9.861, 8.456, 10.056], [7.752, 0.272, 12.173], [9.619, 8.668, 8.472], [2.504, 10.096, 7.04], [2.319, 4.42, 5.784], [2.261, 8.677, 6.238], [0.765, 8.012, 6.177], [6.989, 7.013, 10.183], [1.303, 0.606, 6.667], [10.314, 9.224, 5.566], [5.788, 9.108, 13.34], [5.412, 8.695, 6.46], [7.575, 3.194, 5.708], [8.232, 1.272, 15.557], [4.643, 7.978, 13.087], [1.105, 5.884, 14.28], [5.892, 6.167, 11.038], [8.108, 1.557, 11.336], [10.233, 4.106, 9.986], [4.936, 7.294, 7.203], [3.098, 1.369, 16.234], [10.122, 3.758, 11.548], [6.409, 2.52, 8.01], [6.594, 1.3, 9.071], [6.242, 6.45, 7.65], [9.129, 4.778, 12.339], [8.523, 5.543, 8.63], [4.744, 5.309, 14.593], [10.264, 0.127, 6.451], [8.055, 1.347, 9.737], [9.472, 2.284, 11.756], [4.769, 1.59, 12.738], [6.196, 2.651, 18.798], [5.171, 5.313, 9.871], [9.132, 2.937, 6.114], [0.816, 5.0, 6.038], [6.099, 10.469, 8.261], [8.194, 7.234, 14.557], [6.217, 2.586, 6.385], [9.75, 4.507, 8.504], [1.942, 7.803, 10.127], [9.269, 3.171, 7.718], [0.504, 5.069, 7.636], [4.152, 6.164, 6.327], [0.719, 6.55, 5.474], [3.809, 9.445, 10.828], [3.755, 4.588, 6.557], [1.088, 9.399, 17.0], [2.544, 9.824, 8.632], [3.454, 4.271, 8.121], [6.488, 5.313, 12.234], [7.463, 6.754, 8.643], [6.851, 2.709, 11.708], [6.255, 4.696, 14.843], [3.888, 0.28, 6.637], [4.923, 3.544, 6.058], [3.191, 8.654, 9.548], [9.679, 10.195, 7.914], [3.125, 7.952, 17.498], [2.589, 2.595, 21.294], [-0.137, 2.587, 21.488], [3.993, 7.836, 21.784], [2.621, 0.838, 23.245], [7.873, 0.839, 23.245], [8.282, 2.62, 18.919], [4.403, 5.792, 18.507], [-0.143, 6.083, 21.493], [7.867, 4.338, 23.26], [1.17, 0.637, 19.175], [3.36, 0.133, 17.352], [10.242, 2.611, 18.228], [4.569, 2.115, 16.399], [9.24, 4.334, 21.784], [2.617, 4.335, 23.254], [0.182, 0.832, 23.304], [1.205, 7.976, 19.378], [2.58, 6.081, 21.297], [1.61, 4.614, 19.193], [7.83, 6.081, 21.298], [7.922, 6.085, 19.141], [7.84, 2.597, 21.298], [-0.136, 9.582, 21.485], [6.628, 7.637, 19.303], [3.864, 8.032, 19.718], [1.331, 2.586, 22.876], [7.87, 7.834, 23.249], [9.126, 7.809, 19.626], [5.428, 7.841, 23.314], [5.115, 7.955, 17.949], [6.661, 8.469, 15.145], [3.184, 8.578, 13.508], [8.683, 0.785, 19.634], [3.993, 4.338, 21.784], [6.582, 2.589, 22.881], [5.11, 9.586, 21.492], [9.059, 9.495, 17.629], [5.064, 6.933, 14.313], [4.919, 8.998, 16.044], [8.88, 4.395, 19.704], [3.699, 3.016, 18.645], [1.841, 2.165, 16.866], [0.178, 7.835, 23.309], [2.099, 5.432, 12.401], [5.433, 0.838, 23.306], [9.245, 7.832, 21.781], [5.426, 4.338, 23.313], [7.82, 9.439, 19.211], [3.999, 0.84, 21.78], [2.618, 7.834, 23.251], [6.577, 6.087, 22.884], [5.114, 2.59, 21.491], [4.991, 4.136, 17.586], [5.106, 6.089, 21.498], [2.455, 9.621, 19.084], [2.588, 9.585, 21.296], [2.472, 6.392, 18.977], [-0.109, 7.934, 17.863], [6.063, 9.911, 18.318], [1.33, 9.582, 22.876], [9.045, 6.421, 17.462], [7.84, 9.585, 21.297], [1.724, 2.662, 19.065], [0.176, 4.333, 23.31], [9.25, 0.834, 21.779], [6.58, 9.586, 22.878], [3.892, 0.581, 19.733], [6.961, 4.822, 17.781], [1.326, 6.082, 22.88], [3.998, 4.97, 15.981], [5.046, 1.159, 18.269], [9.227, 4.788, 15.004], [4.747, 7.158, 11.706], [0.486, 6.831, 11.972], [2.64, 10.432, 12.356], [9.805, 1.042, 15.479], [7.482, 4.013, 13.33], [6.397, 0.629, 13.494], [7.884, 1.785, 17.045], [7.766, 5.688, 16.071], [0.84, 9.457, 11.947], [3.762, 4.913, 13.368], [1.155, 6.383, 17.21], [9.714, 6.293, 13.604], [6.52, 7.186, 16.672], [-0.054, 0.693, 17.339], [0.753, 4.662, 16.025], [2.916, 9.093, 15.838], [2.827, 0.495, 14.912], [7.364, 10.359, 15.22], [7.541, 2.172, 14.354]]}, "run_times": ["melt and quench of 2 cells with the learned potential PET-MAD, 64 runs (164 atoms): 3,296 to 5,388 s each on 4 vCPUs (AMD EPYC).", "r²SCAN relaxation, 126 runs (164 atoms): 92 to 1,962 s each on 16 vCPUs (AMD EPYC, Intel Xeon).", "HSE06 single point, 4 runs (164 atoms): 405 to 858 s each on 16 vCPUs (AMD EPYC, Intel Xeon)."]}